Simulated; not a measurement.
{"formula": "Ba4AuI2Br", "space_group": "P2/m", "property": "Bader charges", "method": {"name": "r²SCAN+rVV10, with Bader's analysis of the density", "program": "our DFT code", "known_error": "In our tests on over 100 crystals, our DFT code's and VASP's mean charges of an element differed by 0.01 e in the median, and by about 0.3 e at most, in perchlorates, where our DFT code's match a calculation with all the electrons."}, "notes": ["A Bader charge is not an oxidation state: in a salt it's usually smaller, and in an alloy it also counts how the atoms share the space.", "Our own script averages the atoms' charges, and gives any maximum of the density on a bond between two like atoms of a non-metal or metalloid to those atoms.", "Electrons between the atoms, as in an electride, count as an atom's unless the density has a maximum there.", "The values leave out spin–orbit coupling.", "The remaining notes are on the crystal's structure and ground state.", "Without a U, r²SCAN+rVV10 can turn an insulating oxide or halide with moments into a metal.", "r²SCAN+rVV10 can give a metal moments that are too large, or that the real one lacks, and can choose the wrong order."], "structure": {"cell": {"a": 8.333, "b": 4.682, "c": 8.698, "beta": 107.68}, "sites": [["Ba", "2m", 0.246, 0, 0.7747], ["Ba", "2n", 0.226, 0.5, 0.216], ["Au", "1a", 0, 0, 0], ["I", "1f", 0, 0.5, 0.5], ["I", "1g", 0.5, 0, 0.5], ["Br", "1e", 0.5, 0.5, 0]], "relaxed_in": "r²SCAN+rVV10", "starting_structure": "a calculated one from the Alexandria database"}, "values": {"mean_charges_e": {"Ba": 1.23, "Au": -2.04, "I": -0.95, "Br": -0.97}, "mean_basin_volumes_Å3": {"Ba": 31.6, "Au": 50.8, "I": 52.9, "Br": 40.3}}, "ground_state": {"method": "r²SCAN+rVV10", "program": "our DFT code", "energy_above_hull_meV_per_atom": 28, "magnetic_order": "antiferromagnetic"}, "run_times": {"this_property": ["Our DFT code, r²SCAN+rVV10 single point with Bader charges (16 atoms, 135 k-points, spin-polarised): 2.0 min on 16 vCPUs (Intel Xeon)."]}}